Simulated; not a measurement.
{"formula": "FeRu3", "space_group": "Pmm2", "property": "magnetic ground state among collinear orders", "method": {"name": "r²SCAN", "program": "dft", "known_error": "On metals of V to Ni other than oxides and halides in our tests, it told rightly whether a magnet has a net moment or is an antiferromagnet in 82 of 96, made strong magnets' net moments 14% too large on average, and gave moments to 13 of 22 that have no magnetic order. Its competing phases and elements may have used any of our builds. Put on one zero, their energies agreed within 0.13 meV per atom in nine of ten, but about one magnetic run in fifty ended in another state."}, "notes": ["The moments are spins alone, and a site's is that within a sphere whose radius is about 0.4 of its atom's shortest bond.", "A label such as Ru1 counts that element's sites, in the structure's order.", "r²SCAN puts the magnetic metals Cr, Fe and Co too low in energy beside many of their compounds, so one that has been made can seem unstable, most of all where that element is among its competing phases.", "Plain r²SCAN's moments in the antiferromagnetic metals that we tested were about right where the measured ones are large, but 1 to 2 μB too high where those are about 2 μB or less. Plain r²SCAN also gives moments, small or large, to many metals that have no magnetic order."], "caution": "Some of these results are doubtful; see the notes after them.", "values": {"magnetic_order": "antiferromagnetic", "kind_of_order_is_decided_in_this_method": true, "net_moment_μB_per_formula_unit": 0.0, "site_moments_μB": {"Fe": [2.8, -2.8], "Ru1": [0.12, -0.12]}, "list_of_orders": [{"order": "the ground state's order (spins opposed in all of the Fe–Fe pairs at 2.70 Å, none at 4.23 Å and none at 4.61 Å)", "energy_meV_per_magnetic_atom": -121}, {"order": "spins opposed in all of the Fe–Fe pairs at 2.70 Å, none at 4.23 Å and half at 4.61 Å", "energy_meV_per_magnetic_atom": -111}, {"order": "spins opposed in all of the Fe–Fe pairs at 2.70 Å, none at 4.23 Å and all at 4.61 Å", "energy_meV_per_magnetic_atom": -76}, {"order": "spins opposed in none of the Fe–Fe pairs at 2.70 Å, none at 4.23 Å and all at 4.61 Å", "energy_meV_per_magnetic_atom": -49}, {"order": "parallel spins", "energy_meV_per_magnetic_atom": 0}]}, "structure": {"cell": {"a": 2.709, "b": 4.218, "c": 4.599}, "sites": [["Fe", "1a", 0, 0, 0], ["Ru", "1b", 0, 0.5, 0.3378], ["Ru", "1c", 0.5, 0, 0.507], ["Ru", "1d", 0.5, 0.5, 0.8481]], "relaxed_in": "r²SCAN", "starting_structure": "a calculated one from the Alexandria database"}, "ground_state": {"method": "r²SCAN", "program": "dft", "energy_above_hull_meV_per_atom": 78}, "notes_on_the_results": {"notes": ["By their coarse meshes of k-points, the list's energies can be several meV off.", "Spins are opposed in all of the Fe–Fe pairs at 2.71 Å. The spins form alternating (100) layers, 2.7 Å apart.", "This is the lowest state found from 12 collinear starts. The list's distances and energies, per Fe, are from rougher runs with fewer k-points, on the structure relaxed from parallel spins. With the two compared states relaxed and with the full k-points, this state lies 137 meV per Fe below parallel spins. The list leaves out further states, from +13.6 up."]}}